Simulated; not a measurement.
{"formula": "ZrCo12B6", "space_group": "R-3m", "property": "magnetic ground state among collinear orders", "method": {"name": "r²SCAN", "program": "dft", "known_error": "On metals of V to Ni other than oxides and halides in our tests, it told rightly whether a magnet has a net moment or is an antiferromagnet in 82 of 96, made strong magnets' net moments 14% too large on average, and gave moments to 13 of 22 that have no magnetic order. Its competing phases and elements may have used any of our builds. Put on one zero, their energies agreed within 0.13 meV per atom in nine of ten, but about one magnetic run in fifty ended in another state."}, "notes": ["The moments are spins alone, and a site's is that within a sphere whose radius is about 0.4 of its atom's shortest bond.", "A label such as Co1 counts that element's sites, in the structure's order.", "Moments that are too large can reverse the polarisation's sign, as they do in iron.", "r²SCAN puts the magnetic metals Cr, Fe and Co too low in energy beside many of their compounds, so one that has been made can seem unstable, most of all where that element is among its competing phases.", "In our tests r²SCAN made most magnetic metals' net moments too large, a few by over half. A weak moment can be several times too large, and even a large one may not be real."], "caution": "Some of these results are doubtful; see the notes after them.", "values": {"magnetic_order": "ferromagnetic", "kind_of_order_is_decided_in_this_method": true, "net_moment_μB_per_formula_unit": 9.3, "magnetisation_T": 0.6, "site_moments_μB": {"Zr": -0.21, "Co1": 0.42, "Co2": 1.35, "B": -0.06}, "spin_polarisation_at_fermi_level_percent": -30, "list_of_orders": [{"order": "parallel spins", "energy_meV_per_magnetic_atom": 0}, {"order": "spins opposed in 1/3 of the Co1–Co2 pairs at 2.42 Å, 2/3 of the Co1–Co1 pairs at 2.44 Å and none of the Co2–Co2 pairs at 2.48 Å", "energy_meV_per_magnetic_atom": 12.0}, {"order": "spins opposed in 1/4 of the Co1–Co2 pairs at 2.42 Å, half of the Co1–Co1 pairs at 2.44 Å and 1/3 of the Co2–Co2 pairs at 2.48 Å (0.2 to 1.5 μB on only 5/6 of the Co)", "energy_meV_per_magnetic_atom": 37}, {"order": "spins opposed in all of the Co1–Co2 pairs at 2.42 Å, none of the Co1–Co1 pairs at 2.44 Å and none of the Co2–Co2 pairs at 2.48 Å", "energy_meV_per_magnetic_atom": 38}]}, "structure": {"cell": {"a": 9.293, "c": 7.266}, "sites": [["Zr", "3a", 0, 0, 0], ["Co", "18g", 0.3685, 0, 0.5], ["Co", "18h", 0.0891, 0.9109, 0.3617], ["B", "18h", 0.1515, 0.8485, 0.6158]], "relaxed_in": "r²SCAN", "starting_structure": "a calculated one from the Alexandria database"}, "ground_state": {"method": "r²SCAN", "program": "dft", "energy_above_hull_meV_per_atom": 91}, "notes_on_the_results": {"notes": ["By their coarse meshes of k-points, the list's energies can be several meV off.", "The polarisation is averaged over about 0.1 eV, and is negative since it favours the minority spin.", "This is the lowest state found from 13 collinear starts. The list's distances and energies, per magnetic atom, are from rougher runs with fewer k-points, on the structure relaxed from parallel spins. With the two compared states relaxed and with the full k-points, the best other state lies 7.8 meV per magnetic atom higher. The list leaves out further states, from +58 up. The atoms that count as magnetic here are half of the Co."]}}